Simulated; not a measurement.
{"formula": "KCo5Se8", "space_group": "C2/m", "property": "effective masses", "method": {"name": "r²SCAN without spin–orbit coupling or phonons, as the bare bands' conductivity masses, averaged over each edge's carriers at 300 K", "program": "The DFT code and BoltzTraP2 26.3.1", "known_error": "Our tests don't cover masses that fail their checks, or that are from a gap under 0.1 eV."}, "notes": ["Carrier masses, by BoltzTraP2 on the DFT code's bands in r²SCAN without spin–orbit coupling, whose gap is 0.09 eV. They are averaged over the carriers in all of a band edge's valleys at 300 K, with one relaxation time. Below, k is in the reciprocal axes of the conventional cell. The figures in these notes are only a guide, and aren't given as values."], "caution": "Some of these results are doubtful; see the notes after them.", "values": {"electron_mass_mₑ": null, "hole_mass_mₑ": null}, "structure": {"cell": {"a": 18.247, "b": 3.528, "c": 8.505, "beta": 105.93}, "sites": [["K", "2a", 0, 0, 0], ["Co", "2d", 0, 0.5, 0.5], ["Co", "4i", 0.1596, 0, 0.4785], ["Co", "4i", 0.2041, 0, 0.8245], ["Se", "4i", 0.0758, 0, 0.642], ["Se", "4i", 0.2608, 0, 0.3462], ["Se", "4i", 0.3241, 0, 0.0161], ["Se", "4i", 0.4138, 0, 0.6674]], "relaxed_in": "r²SCAN", "starting_structure": "a calculated one from the Alexandria database"}, "ground_state": {"method": "r²SCAN", "program": "dft", "energy_above_hull_meV_per_atom": 21, "magnetic_order": "none"}, "notes_on_the_results": {"notes": ["Electrons, whose edge lies at a point near k = (0, 0.4, 0.5): 0.82 mₑ at 23° from [101], 1.32 along b and 31.2 at 18° from [10−1], with a harmonic mean of 1.50. Their density-of-states mass, with all bands and valleys, is 3.87 mₑ. At the edge's own wavevector, the next band lies 0.31 eV higher. Among the states within 0.1 eV of the edge, that vertical distance falls to about 0.16 eV.", "Holes, whose edge lies at Γ: 0.57 mₑ at 22° from [10−1], 1.44 along b and 1.68 at 19° from [101], with a harmonic mean of 0.98. Their density-of-states mass, with all bands and valleys, is 2.09 mₑ. At the edge's own wavevector, the next band lies 0.21 eV lower. Among the states within 0.1 eV of the edge, that vertical distance falls to about 0.10 eV.", "With a gap under 0.1 eV the masses are unsure, since a slight error in the levels could close it, or change a light mass greatly.", "The remaining notes are on the crystal's structure and ground state.", "In r²SCAN, a gap as narrow as this crystal's is often half the real one, or less."]}, "run_times": {"this_property": ["r²SCAN single point with band energies, 6 runs (14 atoms, 96 k-points): from 9 s (bands at 122 k-points) to 48 s (bands at 320 k-points) on 16 vCPUs, summing to 2.4 min.", "BoltzTraP2, band interpolation and Boltzmann transport (14 atoms, 7 bands, 701 irreducible k-points): 25 s on 4 vCPUs (AMD EPYC).", "Together these used 40 vCPU-minutes."]}}